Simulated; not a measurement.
{"formula": "BaLa2PdO5", "space_group": "P4/mbm", "property": "quasiparticle band gap", "method": {"name": "G₀W₀ from r²SCAN, without phonons or spin–orbit coupling, but for the values that name the coupling", "program": "dft", "known_error": "In our tests on nine compounds of Fe, Co, Ni, Ru or Pt without moments, whose gaps are under 3 eV, G₀W₀ from r²SCAN missed the measured gap by 0.25 eV on average, and was usually too wide."}, "notes": ["For the gap with spin–orbit coupling, each band edge is moved as the coupling moves it in r²SCAN.", "Excitons absorb light below this gap: by some tens of meV in a covalent semiconductor, by up to several tenths of an eV in an oxide, and by 1 to 4 eV where molecular ions or separate groups, such as NO₂⁻ or VO₄³⁻, hold them.", "The DFT code gives the quasiparticle levels, and our own scripts extrapolate them in plane waves and k-points and interpolate them onto a denser mesh of k-points.", "Coordinates of k are in the reciprocal axes of the conventional cell."], "caution": "Some of these results are doubtful; see the notes after them.", "structure": {"cell": {"a": 6.886, "c": 5.939}, "sites": [["Ba", "2a", 0, 0, 0], ["La", "4h", 0.1747, 0.6747, 0.5], ["Pd", "2d", 0, 0.5, 0], ["O", "2b", 0, 0, 0.5], ["O", "8k", 0.3581, 0.8581, 0.2448]], "relaxed_in": "r²SCAN", "starting_structure": "a calculated one from the Open Quantum Materials Database"}, "values": {"band_gap_eV": 4.33, "gap_type": "direct, or nearly so", "valence_top_at": "near k = (0.27, 0.26, 0.5)", "conduction_bottom_at": "near k = (0.27, 0.26, 0.5)", "least_direct_gap_eV": 4.33, "numerical_error_eV": 0.06, "quasiparticle_weight_at_valence_top": 0.75, "quasiparticle_weight_at_conduction_bottom": 0.76, "gap_between_the_same_states_in_r²SCAN_eV": 2.84, "gap_between_the_same_states_with_bare_exchange_eV": 13.2, "band_gap_with_spin_orbit_eV": 4.31, "least_direct_gap_with_spin_orbit_eV": 4.31}, "ground_state": {"method": "r²SCAN", "program": "dft", "energy_above_hull_meV_per_atom": 0, "band_gap_eV": 2.8, "magnetic_order": "none"}, "notes_on_the_results": {"notes": ["Other k-points, in another valley or along a flat band, lie so near an edge in energy that whether the gap is direct is too close to tell. Taken at face value, the valence band is 0.02 eV lower at Z than at a point near k = (0.27, 0.26, 0.5), and the conduction band is 0.01 eV higher at R than at a point near k = (0.27, 0.26, 0.5).", "In r²SCAN the valence-band top is at Z, where G₀W₀'s band is too near its own top to tell which is higher.", "On 16 k-points, with the screening and the empty bands cut off at 100 eV, G₀W₀'s gap is an unconverged 4.30 eV. Extrapolating the mesh, from 8 and 16 points, changes that by 0.00 eV. Extrapolating the basis, by runs with harder PAW files and cutoffs of up to 260 eV on a coarser mesh, and by a remainder that is fitted to higher cutoffs in small cells, changes it by +0.02 eV. An edge lies between the mesh's points, where the correction is interpolated. The numerical error is about ±0.06 eV, mostly from the basis."]}, "run_times": {"this_property": ["G₀W₀@r²SCAN quasiparticle energies with their ground state, 5 runs (18 atoms): from 27 s (2 k-points, 720 bands, 100 eV screening cutoff) to 2.8 min (16 k-points, 720 bands, 100 eV screening cutoff) on 4 vCPUs (Intel Xeon), summing to 8.1 min.", "G₀W₀@r²SCAN quasiparticle energies with their ground state (18 atoms, 2 k-points, 2,761 bands, 260 eV screening cutoff): 35 s on 16 vCPUs (AMD EPYC).", "r²SCAN single point with band energies, 2 runs (18 atoms, 36 k-points): 16 s (bands at 3 k-points) and 19 s (bands at 2 k-points) on 4 vCPUs (Intel Xeon).", "r²SCAN+SOC single point with band energies (18 atoms, 36 k-points, with a search for the band edges over many further k-points): 13 s on 16 vCPUs (AMD EPYC).", "Together these used 48 vCPU-minutes."]}}